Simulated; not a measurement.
{"formula": "Ag2HgGeTeSe3", "space_group": "Cm", "property": "Seebeck coefficient against doping and temperature", "of": {"carriers": "electrons"}, "method": {"name": "Boltzmann equation at a constant relaxation time, on HSE06's bands with spin–orbit coupling, as our own script fitted them to its levels and r²SCAN's", "program": "The DFT code and BoltzTraP2 26.3.1", "known_error": "In our tests on five undoped semimetals at 300 K, it had the wrong sign in two, and missed the measured coefficients by 8 to 79 μV/K, while it gave another, Fe₂VAl, a false gap of about 1 eV. In later tests with the DFT code on ScAs and WSi₂, whose bands overlap by over 1 eV, it had the right signs, and missed their small coefficients by up to 7 μV/K. In our tests on 16 doped crystals with gaps under 1 eV in r²SCAN, it missed 66 measured coefficients by 20 μV/K in the median, and nine in ten by under 70."}, "notes": ["BoltzTraP2 interpolated the bands from 297 k-points that symmetry leaves distinct, and misses further points near the edges by about 3 meV.", "The undoped values hang on the gap, and the coefficient above all on the assumption that electrons and holes have the same relaxation time. At 300 K they hold only for a perfect crystal, since a real one's defects can outnumber so few carriers.", "Each mass is that of one parabolic band with as many electrons and the same conductivity or Seebeck coefficient. Those are of the electrons alone, and count the undoped crystal's own among them.", "The values without an axis are for grains of all orientations side by side. In so low a symmetry the axes are the conductivity's principal ones, which are found anew at each doping and temperature.", "While one sign of carrier conducts, the coefficient depends on how the relaxation time changes with energy, and not on its length. The second set of values has scattering in proportion to the density of states, which in doped crystals missed measurements by more, nearly always falling short, and sometimes had the wrong sign.", "Doping only moves the Fermi level in the static crystal's bands, which is crude at 10²¹ per cm³. Phonon drag and polarons are left out, and whether the crystal can be so doped or so heated isn't calculated.", "The remaining notes are on the crystal's structure and ground state.", "r²SCAN+rVV10 puts Cu's and Ag's filled d levels too high, so such a compound's gap is typically 0.6 to 1.1 eV too narrow, and can close."], "caution": "Some of these results are doubtful; see the notes after them.", "structure": {"cell": {"a": 8.58, "b": 8.348, "c": 7.34, "beta": 124.38}, "sites": [["Ag", "4b", 0, 0.2219, 0], ["Hg", "2a", 0.4382, 0, 0.4843], ["Ge", "2a", 0.9499, 0, 0.4815], ["Te", "2a", 0.3164, 0, 0.7618], ["Se", "2a", 0.8292, 0, 0.7017], ["Se", "4b", 0.3602, 0.2722, 0.2441]], "relaxed_in": "r²SCAN+rVV10", "starting_structure": "a calculated one from the Open Quantum Materials Database"}, "values": {"net_doping_per_cm3": [1e+18, 1e+19, 1e+20, 1e+21], "seebeck_coefficient_microvolt_per_K": {"300 K": [-162, -64, null, null], "600 K": [-248, -118, null, null], "900 K": [-175, -164, -96, null]}, "seebeck_coefficient_with_scattering_by_density_of_states_microvolt_per_K": {"300 K": [-103, -25, null, null], "600 K": [-181, -51, null, null], "900 K": [-170, -82, 16, null]}, "seebeck_coefficient_by_axis_microvolt_per_K": {"best conducting": {"300 K": [-156, -61, null, null], "600 K": [-232, -114, null, null], "900 K": [-114, -156, -99, null]}, "second": {"300 K": [-162, -66, null, null], "600 K": [-255, -122, null, null], "900 K": [-204, -171, -99, null]}, "third": {"300 K": [-170, -66, null, null], "600 K": [-266, -120, null, null], "900 K": [-247, -167, -86, null]}}, "conductivity_over_relaxation_time_1e18_per_ohm_m_s": {"300 K": [0.34, 2.3, null, null], "600 K": [0.29, 2.1, null, null], "900 K": [0.63, 2.0, 12, null]}, "conductivity_over_relaxation_time_by_axis_1e18_per_ohm_m_s": {"best conducting": {"300 K": [0.45, 2.7, null, null], "600 K": [0.37, 2.6, null, null], "900 K": [0.82, 2.4, 14, null]}, "second": {"300 K": [0.31, 2.2, null, null], "600 K": [0.27, 2.1, null, null], "900 K": [0.59, 2.0, 13, null]}, "third": {"300 K": [0.25, 1.9, null, null], "600 K": [0.23, 1.8, null, null], "900 K": [0.47, 1.6, 9.1, null]}}, "undoped_seebeck_coefficient_microvolt_per_K": {"300 K": -359, "600 K": -204, "900 K": -147}, "undoped_seebeck_coefficient_with_scattering_by_density_of_states_microvolt_per_K": {"300 K": -595, "600 K": -285, "900 K": -185}, "undoped_seebeck_coefficient_by_axis_microvolt_per_K": {"best conducting": {"300 K": -199, "600 K": -109, "900 K": -66}, "second": {"300 K": -481, "600 K": -252, "900 K": -186}, "third": {"300 K": -584, "600 K": -338, "900 K": -254}}, "undoped_conductivity_over_relaxation_time_1e18_per_ohm_m_s": {"300 K": 0.001, "600 K": 0.093, "900 K": 0.53}, "undoped_conductivity_over_relaxation_time_by_axis_1e18_per_ohm_m_s": {"best conducting": {"300 K": 0.0016, "600 K": 0.13, "900 K": 0.73}, "second": {"300 K": 0.00088, "600 K": 0.083, "900 K": 0.49}, "third": {"300 K": 0.00063, "600 K": 0.063, "900 K": 0.38}}, "undoped_carriers_of_each_sign_per_cm3": {"300 K": 2300000000000000.0, "600 K": 2.8e+17, "900 K": 2e+18}, "fermi_level_above_the_conduction_band_bottom_eV": {"300 K": [0.03, 0.17, null, null], "600 K": [-0.02, 0.15, null, null], "900 K": [-0.02, 0.12, 0.47, null]}, "conductivity_mass_in_electron_masses": {"300 K": [0.084, 0.12, null, null], "600 K": [0.1, 0.13, null, null], "900 K": [0.13, 0.14, 0.24, null]}, "seebeck_mass_in_electron_masses": {"300 K": [0.068, 0.1, null, null], "600 K": [0.083, 0.1, null, null], "900 K": [0.1, 0.11, 0.25, null]}, "highest_power_factor_over_relaxation_time_1e10_W_per_m_K2_s": {"300 K": 0.94, "600 K": 4.5, "900 K": 12}, "doping_at_that_power_factor_per_cm3": {"300 K": 9e+18, "600 K": 1e+20, "900 K": 1e+20}, "seebeck_coefficient_at_that_power_factor_microvolt_per_K": {"300 K": -69, "600 K": -61, "900 K": -96}, "with_a_coefficient_of_at_least_100_microvolt_per_K": {"highest_power_factor_over_relaxation_time_1e10_W_per_m_K2_s": {"300 K": 0.88, "600 K": 3.0, "900 K": 7.9}, "doping_at_that_power_factor_per_cm3": {"300 K": 1e+18, "600 K": 1e+19, "900 K": 6e+19}, "seebeck_coefficient_at_that_power_factor_microvolt_per_K": {"300 K": -144, "600 K": -113, "900 K": -100}}, "gap_of_these_bands_eV": 0.35}, "ground_state": {"method": "r²SCAN+rVV10", "program": "dft", "energy_above_hull_meV_per_atom": 30, "magnetic_order": "none"}, "notes_on_the_results": {"notes": ["The bands are r²SCAN's, corrected by a fit to HSE06's own levels at 50 k-points. Near the edges the fit misses a point that is left out of it by about 16 meV, on average.", "The bands have a gap of 0.35 eV, against a gap of 0.01 eV in r²SCAN with spin–orbit coupling. HSE06 was made self-consistent on a thin k-mesh, which can widen a narrow gap by about 0.05 eV.", "Within 0.3 eV of their bottom, the conduction bands have minima at Γ (one valley). Near the valence band's top the fit misses one of HSE06's own levels by 31 meV.", "If the real crystal has a gap, even HSE06 may leave it too narrow or closed, since the structure was relaxed without one, which can move the bonds that set it.", "The undoped crystal's own electrons and holes change the coefficient by 10 μV/K or more up to 10¹⁸ per cm³ at 600 K and up to 10¹⁸ at 900 K, and the second set's often at heavier doping and lower temperature too. Those values hang on the gap, and on giving electrons and holes the same relaxation time.", "A null Seebeck coefficient at one doping is where the Fermi level would lie over 0.5 eV beyond the gap, which wasn't calculated.", "The highest power factor is sought among the dopings of 10¹⁷ to 10²¹ per cm³ that give the coefficient the carriers' own sign, and leave the Fermi level within 0.5 eV of the gap. At 600 and 900 K it is still rising at one of those limits. At 300, 600 and 900 K its coefficient is under 100 μV/K in size, so the carriers' own conduction of heat would leave a poor thermoelectric.", "The remaining notes are on the crystal's structure and ground state.", "The crystal's relaxation moved far from the starting structure."]}, "run_times": {"this_property": ["r²SCAN single point (8 atoms, 45 k-points): 9 s on 4 vCPUs (AMD EPYC).", "r²SCAN single point (8 atoms, 384 k-points): 16 s on 16 vCPUs (AMD EPYC).", "r²SCAN single point with band energies (8 atoms, 200 k-points, bands at 303 k-points): 32 s on 16 vCPUs (AMD EPYC).", "r²SCAN single point with band energies, 2 runs (8 atoms, 200 k-points): 25 s (bands at 15 k-points) and 26 s (bands at 16 k-points) on 4 vCPUs (AMD EPYC).", "r²SCAN+SOC single point with band energies, 8 runs (8 atoms, 245 k-points): from 42 s (bands at 26 k-points) to 73 s (bands at 57 k-points) on 16 vCPUs (AMD EPYC), summing to 7.8 min.", "Gaussian-process model of a hybrid's correction to the bands, 4 runs: 1 to 2 s each on 4 vCPUs (Intel Xeon), summing to 6 s.", "HSE06+SOC single point with band energies, 3 runs (8 atoms, 16 k-points, light settings): from 4.4 min to 4.6 min (both of those: bands at 12 k-points) on 16 vCPUs (AMD EPYC), summing to 14 min.", "BoltzTraP2, band interpolation and Boltzmann transport (8 atoms, 8 bands, 297 irreducible k-points): 14 s on 4 vCPUs (Intel Xeon).", "BoltzTraP2, band interpolation and search for valleys (8 atoms, 8 bands, 297 irreducible k-points): 13 s on 4 vCPUs (Intel Xeon).", "Together these used 6.0 vCPU-hours."]}}